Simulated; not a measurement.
{"formula": "Sc6AsP3", "space_group": "P2_1/m", "property": "plasma frequency and Fermi velocity", "method": {"name": "r²SCAN", "program": "The DFT code and BoltzTraP2 26.3.1", "known_error": "In our tests on 28 metals, its plasma frequencies missed the measured ones by 13% in the median and were mostly too high, most of all in the magnets Fe and FeSn, at 1.7 and 2.6 times the measured."}, "notes": ["BoltzTraP2 interpolated the bands from 400 irreducible k-points. The sums over the Fermi surface are at 300 K, without spin–orbit coupling. The plasma frequency is Drude's, unscreened. All electrons are taken to have one mean free path λ, which isn't calculated. Correlations that make electrons heavier are left out."], "values": {"plasma_frequency_eV": 1.71, "rms_fermi_velocity_1e5_m_per_s": 1.95, "resistivity_times_mean_free_path_1e-16_ohm_m2": 34.7, "lowest_plasma_frequency_eV": 1.21, "highest_plasma_frequency_eV": 2.18, "resistivity_times_mean_free_path_along_best_axis_1e-16_ohm_m2": 22.8, "resistivity_times_mean_free_path_along_worst_axis_1e-16_ohm_m2": 63.4}, "structure": {"cell": {"a": 10.475, "b": 3.829, "c": 10.683, "beta": 110.26}, "sites": [["Sc", "2e", 0.0525, 0.25, 0.4232], ["Sc", "2e", 0.1219, 0.25, 0.9813], ["Sc", "2e", 0.4019, 0.25, 0.5566], ["Sc", "2e", 0.5753, 0.25, 0.8996], ["Sc", "2e", 0.766, 0.25, 0.2303], ["Sc", "2e", 0.7876, 0.25, 0.7251], ["As", "2e", 0.4117, 0.25, 0.2946], ["P", "2e", 0.0173, 0.25, 0.175], ["P", "2e", 0.3414, 0.25, 0.9234], ["P", "2e", 0.7864, 0.25, 0.4795]], "relaxed_in": "r²SCAN", "starting_structure": "a calculated one from the Alexandria database"}, "ground_state": {"method": "r²SCAN", "program": "dft", "energy_above_hull_meV_per_atom": 84, "magnetic_order": "none"}, "notes_on_the_results": {"notes": ["The plasma frequency is 2.18 eV along b, 1.62 at 4° from the normal to the bc plane and 1.21 at 4° from c, with a root mean square of 1.71. On their own k-mesh, these sums have 0.59 states per eV and atom at the Fermi level.", "The resistivity times λ is 22.8 × 10⁻¹⁶ Ω m² along b, 37.2 at 3° from the normal to the bc plane and 63.4 at 3° from c, with a harmonic mean of 34.7."]}, "run_times": {"this_property": ["r²SCAN single point with band energies, 5 runs (20 atoms, 120 k-points): from 25 s (bands at 56 k-points) to 1.9 min (bands at 320 k-points) on 16 vCPUs, summing to 4.9 min.", "BoltzTraP2, band interpolation and Boltzmann transport, 3 runs (20 atoms, 11 bands): from 3 s (56 irreducible k-points) to 5 s (400 irreducible k-points) on 4 vCPUs (AMD EPYC), summing to 12 s.", "Together these used 80 vCPU-minutes."]}}